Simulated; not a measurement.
{"formula": "Ba4Nb14O23", "space_group": "Cmmm", "property": "pair of antisites", "of": {"defect": "Ba and Nb on each other's sites", "ends_as": "another defect, in which an exchanged atom lies far from the site that it was given", "charge": 0}, "method": {"name": "r²SCAN supercell, relaxed in a fixed cell", "program": "dft", "known_error": "It wasn't checked against measurement; in seven tests a larger cell changed it by up to 0.34 eV, and may change it by more where the two atoms aren't neighbours or leave their sites."}, "notes": ["Two nearby atoms of unlike elements, from among Ba and Nb, were exchanged in a supercell of 82 atoms that repeats every 8.3 Å, and all atoms were relaxed in the fixed cell.", "An element's sites are numbered in the order in which the structure lists them."], "caution": "Some of these results are doubtful; see the notes after them.", "structure": {"cell": {"a": 12.471, "b": 20.834, "c": 4.154}, "sites": [["Ba", "8p", 0.1692, 0.3981, 0], ["Nb", "2a", 0, 0, 0], ["Nb", "2c", 0.5, 0, 0.5], ["Nb", "4h", 0.1632, 0, 0.5], ["Nb", "4i", 0, 0.2034, 0], ["Nb", "4j", 0, 0.099, 0.5], ["Nb", "4j", 0, 0.2975, 0.5], ["Nb", "8q", 0.1597, 0.201, 0.5], ["O", "2b", 0.5, 0, 0], ["O", "4g", 0.1706, 0, 0], ["O", "4h", 0.339, 0, 0.5], ["O", "4i", 0, 0.1002, 0], ["O", "4i", 0, 0.3039, 0], ["O", "4j", 0, 0.4045, 0.5], ["O", "8p", 0.1668, 0.1962, 0], ["O", "8q", 0.1665, 0.3013, 0.5], ["O", "8q", 0.1699, 0.0996, 0.5]], "relaxed_in": "r²SCAN", "starting_structure": "a measured one from the Crystallography Open Database"}, "values": {"energy_to_exchange_two_nearby_atoms_eV": 7.52}, "ground_state": {"method": "r²SCAN", "program": "dft", "energy_above_hull_meV_per_atom": 0, "magnetic_order": "none"}, "notes_on_the_results": {"notes": ["The cheapest pair is Ba–Nb2 (3.64 Å), whose exchange takes 7.52 eV.", "The exchanged Nb ends 1.5 Å from the site that it was given, so the energy is that of what the swap turns into, and not of a plain pair of antisites. The distances that shorten by 0.4 Å or more, to under 3.6 Å, are 1 Nb–O from 2.99 to 1.72 Å, 2 Nb–Nb from 3.63 to 2.93 Å, 4 Nb–O from 2.88 to 2.16 Å, 1 Ba–Nb from 4.15 to 3.58 Å, 2 Nb–Nb from 3.62 to 3.19 Å, 3 Nb–Nb from 4.59 to 3.35 Å and 8 more, which may include new bonds. Besides, 1 Nb, 1 Ba and 1 O move by 0.9 to 2.7 Å.", "A learned potential (PET-OMat) gave DFT its first guess. It also pushed the atoms around this pair to look for other minima, and the lowest that it reached in that way led DFT to the form that counts. Also relaxed: Ba–Nb2 (3.64 Å) from its first guess, 0.23 eV higher. That comparison is only on the relaxation's coarser k-points. Further pairs were relaxed only with that potential, which puts Ba–Nb7 (3.62 Å), Ba–Nb3 (3.63 Å), Ba–Nb6 (3.63 Å) and 4 more higher, though it can misrank them."]}, "run_times": {"this_property": ["The learned potential PET-OMat, relaxations of a supercell with an antisite pair (82 atoms, 8 defect positions): 74 s on 16 vCPUs (AMD EPYC).", "r²SCAN relaxation in a fixed cell, 3 runs (82 atoms, 16 k-points): from 92 s (7 steps) to 3.2 min (9 steps) on 16 vCPUs (AMD EPYC), summing to 7.3 min.", "r²SCAN single point, 6 runs (82 atoms): from 2.1 min (16 k-points, spin-polarised) to 10 min (175 k-points) on 16 vCPUs (AMD EPYC), summing to 30 min.", "r²SCAN single point, 2 runs (41 atoms): 53 s (32 k-points) and 2.6 min (350 k-points) on 4 vCPUs (Intel Xeon).", "Together these used 10 vCPU-hours.", "Its runs, timed or not, include those on the perfect crystal."]}}